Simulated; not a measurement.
{"formula": "KN3", "space_group": "I4/mcm", "property": "an insulator's onset of absorption, refractive index and limiting solar efficiency", "method": {"name": "an absorption spectrum, starting from the crystal as relaxed in r²SCAN", "program": "dft", "settings": {"gap": "own", "wavelength": 589, "thickness": 500}, "run_in": "r²SCAN", "by_quantity": ["optical gap: r²SCAN with independent particles and r²SCAN's gap, where absorption reaches 1 per μm", "birefringence: r²SCAN with independent particles and r²SCAN's gap, at 589 nm; in size", "birefringence: r²SCAN with independent particles and r²SCAN's gap, at long wavelengths; in size", "electronic permittivity: r²SCAN with independent particles and r²SCAN's gap; a mean over directions", "refractive index: r²SCAN with independent particles and r²SCAN's gap, at 589 nm; a mean over directions", "refractive index: r²SCAN with independent particles and r²SCAN's gap, at long wavelengths; a mean over directions"], "in_general": "Direct transitions are summed as independent particles, usually on r²SCAN's bands, and all are moved by one shift, to the chosen method's least direct gap. Excitons, local fields, phonons and spin–orbit coupling are left out. Abbe numbers are typically a quarter too high, and absorption near the edge is often only half the measured. The DFT code gives the shifted dielectric function and the gap's transitions, from few k-points, since it interpolates by k·p theory. Our own scripts work out the absorption, indices, Kane energy and a film's limiting efficiency under NREL's ASTM G173 spectrum."}, "notes": ["Local fields, which are strong in a molecule or a molecular ion, would lower the index most along its bonds, and can halve the birefringence."], "structure": {"cell": {"a": 6.101, "c": 7.015}, "sites": [["K", "4a", 0, 0, 0.25], ["N", "4d", 0, 0.5, 0], ["N", "8h", 0.1363, 0.6363, 0]], "relaxed_in": "r²SCAN", "starting_structure": "a measured one from the Crystallography Open Database"}, "values": {"photon_energy_at_which_absorption_reaches_1_per_μm_in_eV": "5.03 (0.35 eV above the gap)", "height_of_the_onset_of_absorption_above_the_band_gap_in_eV": 0.35, "Kane_energy_of_the_transition_across_the_least_direct_gap_in_eV": 0.0, "spread_of_the_onset_of_absorption_between_polarisations_in_eV": 0.44, "absorption_coefficient_at_589_nm_in_per_μm": 0, "limiting_solar_efficiency_of_a_film_500_nm_thick_in_%": 0, "refractive_index_at_589_nm": 1.85, "refractive_index_at_589_nm_if_that_lies_below_the_direct_gap": 1.85, "long-wave_refractive_index_by_independent_particles": 1.79, "electronic_permittivity_by_independent_particles": 3.22, "birefringence_at_589_nm": 0.529, "birefringence_at_589_nm_if_that_lies_below_the_direct_gap": 0.529, "long-wave_birefringence_by_independent_particles": 0.466, "Abbe_number": 20.0}, "notes_on_the_results": {"notes": ["Optical spectrum by independent particles, in the DFT code with r²SCAN, without excitons, local fields, phonons or spin–orbit coupling. The least direct gap is the same as in r²SCAN, 4.68 eV. That is also its band gap.", "The transition across r²SCAN's least direct gap, at the zone-boundary point k = (0, 0, 1), is forbidden or nearly so: its Kane energy 2|p|²/m is under 0.01 eV. The first one at that point whose mean Kane energy is 1 eV or more lies 0.36 eV higher.", "Averaged over polarisations, absorption reaches 1 per μm (10⁴ cm⁻¹) at 5.03 eV, which is 0.35 eV above the band gap of 4.68 eV, and 10 per μm at 5.19 eV. At 589 nm (2.10 eV) there is none. Direct absorption that is under 1 per μm, but can still matter in a thick piece, begins at the least direct gap of 4.68 eV.", "Some polarisation reaches 1 per μm at 5.02 eV, and at 5.47 eV all of them do, a spread of 0.44 eV. By axis, it is first reached at 5.02 eV across c and 5.47 eV along c.", "Up to 12 eV, the mean ε₂ has peaks of 13 at 6.0 eV, 1.3 at 10.2 eV and 2.9 at 11.7 eV.", "With the ions held, the mean permittivity is 3.22 in the static limit, for a long-wave index of 1.79 and a birefringence of 0.466. At 589 nm the mean refractive index is 1.85 (2.01 across c and 1.48 along c), with a birefringence of 0.529. The mean index rises by 0.0426 from 656 to 486 nm, for an Abbe number of 20.0.", "So wide a gap takes little sunlight: a film 500 nm thick would have a limiting efficiency of 0.0%."]}, "run_times": {"this_calculation": ["r²SCAN single point with independent-particle optics, 2 runs (8 atoms, 5×5×5 k-mesh): 8 s (1 k-point for the optics, 17 empty bands) and 20 s (28 empty bands) on 4 vCPUs (AMD EPYC)."]}}